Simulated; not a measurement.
{"material": "amorphous Hf₉₄Y₆ oxide", "nominal_atomic_percent": {"Hf": 31.65, "O": 66.33, "Y": 2.02}, "how_its_cells_were_made": "The learned potential PET-MAD-S 1.6 cooled 6 melts of about 101 atoms (starting temperature 4400 to 4500 K) at 96 to 300 K/ps, with its pressure corrected to DFT's, to 45% of their starting temperature, and then to 300 K in a few ps. VASP, in r²SCAN+rVV10 without spin, then relaxed each glass's atoms and volume at 0 K. Springs kept the hot anions from pairing. So fast a quench leaves more disorder than a real glass has, and the composition may really crystallise or unmix.", "cell": "Number 1 of 6. One cell's values scatter about the glass's.", "atoms_in_the_cell": {"Hf": 32, "O": 67, "Y": 2}, "structure": {"method": "A learned potential's quench, last relaxed in r²SCAN+rVV10 by our DFT code.", "cubic_cell_side_angstrom": 10.8, "positions_angstrom": {"Hf": [[9.43, 10.18, 6.77], [1.36, 6.21, 10.37], [0.02, 8.98, 1.52], [4.75, 8.07, 0.26], [2.59, 7.12, 3.23], [10.8, 1.39, 10.51], [5.77, 3.76, 2.71], [4.58, 5.56, 5.68], [1.82, 9.55, 8.44], [4.18, 5.58, 8.74], [1.46, 10.43, 4.93], [2.89, 0.09, 0.6], [9.88, 7.4, 4.44], [9.67, 4.15, 9.6], [7.85, 1.97, 4.78], [7.92, 9.74, 3.69], [7.11, 5.76, 0.17], [9.17, 4.4, 2.39], [4.32, 9.13, 5.51], [6.69, 7.7, 8.17], [10.52, 2.45, 6.84], [7.46, 2.38, 8.21], [10.78, 1.6, 3.04], [5.1, 0.29, 2.87], [2.06, 3.81, 1.46], [5.33, 2.85, 10.47], [2.65, 2.59, 8.88], [4.81, 1.85, 6.08], [5.28, 10.57, 8.98], [9.92, 7.58, 8.62], [2.13, 3.62, 4.56], [1.33, 5.85, 7.07]], "O": [[8.9, 1.19, 7.45], [0.71, 3.66, 3.04], [6.94, 10.44, 2.1], [10.58, 6.97, 6.42], [7.74, 3.11, 3.09], [3.31, 0.8, 2.39], [0.63, 10.51, 3.02], [3.58, 9.44, 9.46], [3.31, 6.72, 10.23], [9.04, 5.11, 0.48], [3.28, 6.4, 7.11], [3.29, 3.33, 10.78], [7.89, 0.0, 5.44], [7.32, 5.33, 2.22], [5.46, 4.55, 0.82], [6.54, 7.49, 1.05], [8.91, 0.74, 3.22], [3.17, 1.63, 7.29], [0.53, 2.65, 8.78], [8.41, 8.53, 7.47], [6.35, 9.06, 9.66], [9.19, 8.59, 2.65], [5.77, 2.0, 1.51], [6.62, 1.25, 9.85], [4.06, 1.21, 9.91], [7.9, 7.82, 4.61], [2.52, 9.53, 6.62], [5.78, 9.41, 4.01], [4.68, 9.99, 0.98], [2.33, 5.72, 4.76], [2.67, 8.94, 4.17], [5.66, 6.62, 9.67], [9.04, 2.18, 9.92], [10.53, 9.54, 8.45], [10.71, 5.65, 8.7], [10.41, 9.39, 5.18], [0.42, 0.52, 6.61], [5.36, 9.04, 7.25], [1.96, 5.86, 1.55], [0.61, 4.27, 0.03], [4.2, 7.4, 2.08], [9.78, 2.51, 4.91], [1.04, 3.96, 6.31], [6.8, 2.87, 6.28], [5.77, 6.04, 7.22], [2.26, 4.77, 8.74], [4.63, 3.59, 8.6], [3.88, 3.64, 5.67], [1.62, 0.51, 9.63], [5.91, 0.94, 7.48], [0.66, 7.66, 3.06], [3.51, 3.76, 2.94], [5.78, 5.1, 4.19], [4.07, 0.28, 5.01], [10.64, 7.59, 10.71], [8.2, 6.67, 9.28], [9.92, 10.63, 0.55], [1.37, 7.55, 8.57], [1.32, 1.73, 1.19], [4.48, 7.26, 4.69], [9.73, 2.53, 1.5], [7.11, 3.9, 9.68], [1.53, 1.67, 4.53], [1.92, 9.2, 0.86], [5.78, 1.9, 4.09], [9.68, 5.55, 3.85], [9.07, 3.68, 7.69]], "Y": [[7.95, 1.17, 1.04], [6.24, 7.1, 3.21]]}}, "density": {"method": "The volume that VASP's r²SCAN+rVV10 gave after the learned potential's quench.", "known_error": "It was 4% from the measured density (root mean square) in 45 oxide glasses and dense films.", "g_per_cm3": 9.18}, "thermal_conductivity": {"method": "Calculated by the harmonic theory of Allen and Feldman, in r²SCAN+rVV10 without spin, by our plane-wave PAW DFT code. That relaxed the cell's atoms again at its volume, to 0.003 eV/Å, and found its force constants by perturbation theory, at 500 eV and Γ. They were interpolated to 4×4×4 wavevectors, with the long-ranged forces of the Born charges. A mode's diffusivity sums its couplings to the others by the heat flux, and we gave that sum's delta function a Gaussian's standard deviation of 1.1 meV, which is four spacings of the lower half of the modes. The modes have Bose–Einstein statistics, and the structure is frozen at every temperature. Anharmonicity, the long free paths of sound waves, any electrons' heat and a film's interfaces are left out.", "known_error": "It usually reads low, and it failed its check on films. For about 55 bulk oxide glasses at room temperature, it gave a median 0.8 of the measured value, and 0.65 to 1.1 for eight in ten. About a quarter of those were measured as diffusivities, which we multiplied by our own heat capacities. For 19 oxide and nitride films the median was 0.8 too, but that range was 0.5 to 1.6, and it predicted the changes between one laboratory's films no better than assuming none. In–Zn and In–Ga–Zn oxides read 0.45 to 0.75, and no oxide of Hf or Zr could be checked. Other temperatures are nearly unchecked, and the cold values can be much lower still, as Si₃N₄'s was at 100 K.", "at_300_k_w_per_m_k": 0.819, "along_x_y_and_z_at_300_k_w_per_m_k": [0.867, 0.768, 0.823], "by_temperature_w_per_m_k": {"100 K": 0.395, "150 K": 0.549, "200 K": 0.669, "250 K": 0.757, "300 K": 0.819, "400 K": 0.898, "500 K": 0.942, "600 K": 0.968}}, "dielectric_response": {"method": "Perturbation theory in r²SCAN+rVV10 by our DFT code, on a shifted 2×2×2 mesh, with the ions' part from the harmonic modes at Γ. One soft mode can dominate that part in a cell.", "known_error": "These weren't themselves checked against measurements. In 356 oxide cells both constants were a median 2% above those of a method in VASP, whose static constant erred by about 25% against measured oxides. That one was 1.6 to 1.8 times too high for five of nine films with much La or Zr, and only 0.4 to 0.6 of the four highest measured constants, those of Nb₂O₅, SrTa₂O₆, LaLuO₃ and a bismuth borate.", "electronic_dielectric_constant": 4.31, "static_dielectric_constant": 18.5, "mean_born_charges_e": {"Hf": 4.94, "O": -2.47, "Y": 3.86}}, "notes_on_the_results": {"remarks": ["3 of the 6 melts showed Bragg peaks at first, and ended amorphous only when cooled again, faster."]}, "run_times": ["r²SCAN+rVV10 relaxation, perturbation theory with a field and Allen–Feldman sums in our DFT code (101 atoms): 828 s on 16 vCPUs (AMD EPYC)."]}